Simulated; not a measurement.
{"formula": "ZrVSi", "space_group": "I4/mmm", "property": "relaxed structure and formation energy", "method": {"name": "r²SCAN", "program": "dft", "known_error": "On magnetic metals in our tests, it missed measured formation enthalpies by 0.08 eV per atom and volumes by 2% on average. Its competing phases and elements may have used any of our builds. Put on one zero, their energies agreed within 0.13 meV per atom in nine of ten, but about one magnetic run in fifty ended in another state."}, "notes": ["A learned potential took the relaxation's first steps, and DFT finished it. No distortion of lower symmetry was looked for, except any that an order of spins or orbitals brings, so the crystal may be unstable against one.", "The hull is built from a list of measured and predicted phases of these elements, in the same method. Most of those were relaxed by a learned potential and then loosely by DFT, which in a few left the potential's cell as it was.", "In our tests the cohesive energies of 22 transition metals missed by 0.4 eV per atom on average, and a compound carries its elements' errors in proportion.", "The states at the Fermi level are averaged over about 0.1 eV.", "The formation energy is relative to ω-Zr (lower in r²SCAN than its usual form), bcc V and diamond Si."], "caution": "Some of these results are doubtful; see the notes after them.", "structure": {"cell": {"a": 3.704, "c": 14.391}, "sites": [["Zr", "4e", 0, 0, 0.1765], ["V", "4c", 0, 0.5, 0], ["Si", "4e", 0, 0, 0.3739]], "relaxed_in": "r²SCAN", "before_relaxation": {"source": "a calculated one from the Alexandria database", "space_group": "I4/mmm", "cell": {"a": 3.703, "c": 14.397}, "sites": [["Zr", "4e", 0, 0, 0.1769], ["V", "4c", 0, 0.5, 0], ["Si", "4e", 0, 0, 0.3743]]}}, "values": {"formation_energy_eV_per_atom": -0.797, "energy_above_hull_meV_per_atom": 13, "cohesive_energy_eV_per_atom": 5.81, "band_gap_eV": 0.0, "states_at_fermi_level_per_eV_per_atom": 0.42, "unenhanced_sommerfeld_coefficient_mJ_per_K2_per_mol_of_atoms": 1.0, "density_g_per_cm3": 5.73, "volume_Å3_per_atom": 16.46, "magnetic_order": "antiferromagnetic", "kind_of_order_is_decided_in_this_method": true, "net_moment_μB_per_formula_unit": 0.0, "dimensions_of_bonding": 3, "is_polar": false, "nearest_neighbours_Å": {"V–Si": 2.59, "Zr–Si": 2.72}, "neighbours": {"Zr": "5 Si (4 at 2.72 and 1 at 2.84 Å), 4 V at 3.14 Å and 8 Zr (4 at 3.37 and 4 at 3.70 Å)", "V": "4 Si at 2.59 Å, 4 V at 2.62 Å and 4 Zr at 3.14 Å [distorted cuboctahedron]", "Si": "4 V at 2.59 Å and 5 Zr (4 at 2.72 and 1 at 2.84 Å)"}, "shortest_distances_of_other_pairs_Å": {"Si–Si": 3.63}, "lowest_mixture_of_other_formulas": [{"formula": "Zr3Si2", "space_group": "P4/mbm", "share_of_atoms": 0.556, "formation_energy_eV_per_atom": -0.928, "structure_is_from": "the Materials Project"}, {"formula": "V3Si", "space_group": "Pm-3n", "share_of_atoms": 0.444, "formation_energy_eV_per_atom": -0.509, "structure_is_from": "the Materials Project"}], "energy_above_that_mixture_meV_per_atom": -55}, "measured": ["Measured on ZrVSi (P4/nmm): volume 16.41 Å³/atom (diffraction)."], "notes_on_the_results": {"notes": ["The crystal lies 13 meV per atom above another structure of this formula, a measured one (COD 9008332) in space group P4/nmm. That structure has a formation energy of −0.810 eV per atom and 16.3 Å³ per atom, and is listed with 6 atoms in its primitive cell. On its own mesh of k-points, that structure's gap is zero in r²SCAN.", "The relaxed crystal is itself among the listed phases, one built by analogy with a form of ZrVGe.", "Only some starts reach its moments, and DFT often gives such a metal moments that the real one lacks, so this one's may not be real."]}, "run_times": {"relaxation_and_ground_state": ["The learned potential PET-OMat, first guess at the structure, which DFT may not use (6 atoms): 8 s on 4 vCPUs (Intel Xeon).", "r²SCAN single point, 15 runs: from 4 s (6 atoms, 392 k-points, light settings) to 37 s (12 atoms, 200 k-points, spin-polarised, light settings) on 4 vCPUs (AMD EPYC), summing to 2.9 min.", "r²SCAN single point, 3 runs (spin-polarised): from 14 s (24 atoms, 98 k-points, light settings) to 32 s (12 atoms, 288 k-points, light settings) on 16 vCPUs (AMD EPYC), summing to 61 s.", "r²SCAN relaxation, 6 runs: from 5 s (6 atoms, 400 k-points, spin-polarised, 5 steps) to 10 s (12 atoms, 196 k-points, spin-polarised, 5 steps) on 16 vCPUs (AMD EPYC), summing to 49 s.", "r²SCAN single point with band energies (12 atoms, 512 k-points, bands at 130 k-points, spin-polarised): 17 s on 16 vCPUs (AMD EPYC).", "Together these used 46 vCPU-minutes."]}}